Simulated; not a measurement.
{"formula": "Ba3Lu4O9", "space_group": "R3", "property": "point defect", "of": {"defect": "Ni on Lu's site", "site": ["Lu", "3a", 0, 0, 0.2987]}, "method": {"name": "r²SCAN supercell at one k-point, searched from several starting structures in PBEsol, corrected for its size, and set against HSE06's band edges", "program": "VASP 6.6.1, with our DFT code for the band edges and the permittivity, and pydefect 0.10.1 for the correction", "known_error": "Twenty-nine levels of Ti to Cu, nearly all in tetrahedral semiconductors, were 0.2 eV from measured ones on average, but both in gaps of over 3.5 eV were 0.8 too high; formation energies were 0.5 eV off for Schottky and Frenkel pairs, nearly all in halides, and a like calculation of neutral oxygen vacancies was 0.8 eV off."}, "notes": ["Only the nearest neighbours are listed, so longer bonds may be left out. An element's sites are numbered in the order in which the structure lists them.", "The remaining notes are on the crystal's structure and ground state.", "The gap in r²SCAN is typically 20 to 30% too narrow, by our tests."], "caution": "Some of these results are doubtful; see the notes after them.", "values": {"stable_charges": null, "transition_levels": null, "formation_energy_with_fermi_level_at_valence_band_top_eV": null, "formation_energy_with_fermi_level_in_mid_gap_eV": null}, "structure": {"cell": {"a": 5.999, "c": 24.866}, "sites": [["Ba", "3a", 0, 0, 0], ["Ba", "3a", 0, 0, 0.1617], ["Ba", "3a", 0, 0, 0.5829], ["Lu", "3a", 0, 0, 0.2987], ["Lu", "3a", 0, 0, 0.4233], ["Lu", "3a", 0, 0, 0.7373], ["Lu", "3a", 0, 0, 0.8623], ["O", "9b", 0.0009, 0.5412, 0.5808], ["O", "9b", 0.0137, 0.443, 0.0247], ["O", "9b", 0.1134, 0.7646, 0.4683]], "relaxed_in": "r²SCAN", "starting_structure": "a calculated one from the Materials Project"}, "ground_state": {"method": "r²SCAN", "program": "our DFT code", "energy_above_hull_meV_per_atom": 0, "magnetic_order": "none"}, "notes_on_the_results": {"notes": ["Charges from +1 to −3 were calculated, in a supercell of 64 atoms whose images lie 10.8 Å apart. There, at one mean-value k-point, away from Γ, VASP relaxed 105 defect structures with PBEsol, and then, with r²SCAN, the best at each charge that the defect held. A relaxation stops, often at its first step in the second functional, once it is predicted to gain under 4 meV more in the first or 8 meV in the second, and that gain is counted. One that runs out of steps may have up to 50 meV left. The size correction (after Kumagai and Oba) uses a static permittivity of 19 to 45 by axis. Each of three sites of Lu had its own search through the charges. The numbers here are for the site Lu1, on which the defect costs least in PBEsol at a charge of −1. Of the four sites that Lu has, only three were calculated.", "The band edges are HSE06's, by our DFT code, 5.0 eV apart. Aligned by the mean electrostatic potential, HSE06's valence-band top lies 0.93 eV below r²SCAN's, and its conduction-band bottom 0.14 eV above r²SCAN's, whose gap is 3.92 eV with the supercell's settings. Unless it is said below, a deep level stays put while those edges move, so its depth changes by that edge's shift.", "The defect's levels aren't settled, since r²SCAN puts Lu's 4f levels so high that they make much of the valence-band top, and would take a hole that belongs elsewhere.", "What follows is what came out all the same, and none of it is settled. As the Fermi level rises through the gap, the defect's charge goes from +1 to 0, then −1, then −2. (+1/0) lies 1.39 eV above the valence-band top and 3.61 eV below the conduction-band bottom. (0/−1) lies 1.56 eV above the valence-band top and 3.43 eV below the conduction-band bottom. (−1/−2) lies 4.78 eV above the valence-band top and 0.22 eV below the conduction-band bottom.", "At a charge of −1, with two unpaired electrons and 81% of the atoms' spin on one Ni, it has 6 O at 2.10 to 2.20 Å, where Lu had 6 O at 2.17 to 2.25 Å. At a charge of −2, with three unpaired electrons and 69% of the atoms' spin on one Ni, it has 6 O at 2.11 to 2.19 Å, where Lu had 6 O at 2.17 to 2.25 Å. At a charge of 0, with one unpaired electron and 73% of the atoms' spin on one Ni, it has 6 O at 1.97 to 2.23 Å, where Lu had 6 O at 2.17 to 2.25 Å. At a charge of +1, it has 6 O at 1.96 to 2.01 Å, where Lu had 6 O at 2.17 to 2.25 Å.", "At a charge of −3 it can rearrange, but the best such structure that was found misses being stable by 0.02 eV where it comes nearest: it has 2 O at 1.89 to 1.95 Å, where Lu had 6 O at 2.17 to 2.25 Å (of which 4 O are now 2.47 to 3.57 Å away), and lies 1.4 Å off the site, and one O atom has moved 0.8 Å off its site.", "Formation energy, not settled: 0.06 eV with the Fermi level in mid-gap (−0.39 eV at the valence-band top and −2.66 eV at the conduction-band bottom), under the conditions of growth that favour the defect most, with chemical potentials, counted from the elements at 0 K, of −1.00 eV for Ni and −7.35 eV for Lu, in equilibrium with solid BaLu₂O₄ from the Materials Project, solid BaNiO₂ from the Materials Project and solid BaNiO₃ from the Materials Project. Where the energy is below zero, the defect would form until it had moved the Fermi level.", "At a charge of 0 the defect can capture an electron from the conduction-band bottom, which frees 3.43 eV. Its luminescence isn't settled, since its levels aren't, so these numbers are only for information. The atoms then move, by 3.1 amu^½ Å in mass-weighted distance, and give 1.09 eV to phonons, so the emission peaks at 2.34 eV. Of that relaxation, 0.38 eV is the correction for the cell's size, mostly for the ions' polarisation beyond it. The motion and its forces are only those within the cell. By the forces that set off that motion, the phonons' mean energy is 61 meV, and so the Huang–Rhys factor is 18. That makes the band 0.61 eV wide at half its height in the cold, and 0.67 eV at 300 K. The two states' parabolas cross 1.2 eV up, which is the classical barrier to capture without light. Any error in HSE06's gap passes into these energies.", "At a charge of −1 at least one starting structure didn't settle, or rearranged the whole cell, and is left out. Where Ni has a partly filled d or f shell, its levels are less sure, since r²SCAN misplaces such a shell. That near the conduction-band bottom, and at so high a charge, (−1/−2) may not lie in the gap at all, given the error of the correction for the cell's size.", "The levels on the other sites are only for information, and are from r²SCAN's energies, counted from HSE06's valence-band top. On Lu4 it costs 0.05 eV more in mid-gap, and has (+1/0) at 1.40 eV; (0/−1) at 1.55 eV; (−1/−2) at 4.72 eV, though that isn't settled. On Lu2 it costs 0.94 eV more in mid-gap, and has (+1/0) at 1.39 eV; (0/−1) at 1.75 eV; (−1/−2) at 3.46 eV; (−2/−3) at 4.49 eV, though that isn't settled. On Lu4 and Lu2 the levels aren't settled, since r²SCAN puts Lu's 4f levels so high that they make much of the valence-band top, and would take a hole that belongs elsewhere. So a lower state on another site may have been missed."]}, "run_times": {"this_property": ["Our DFT code, r²SCAN single point (16 atoms, 49 k-points): 20 s on 4 vCPUs (Intel Xeon Platinum 8124M).", "Our DFT code, HSE06 single point with band energies (16 atoms, 25 k-points, bands at 5 k-points): 68 s on 16 vCPUs (AMD EPYC).", "Our DFT code, r²SCAN single point with band energies (16 atoms, 81 k-points, bands at 4 k-points): 38 s on 4 vCPUs (Intel Xeon Platinum 8175M).", "Our DFT code, r²SCAN DFPT Γ-point phonons, permittivity and Born charges with their ground state (16 atoms, 49 k-points, further k-points of its own for the field's response): 44 s on 16 vCPUs (AMD EPYC).", "pydefect, finite-size charge corrections, 132 runs: 2 to 4 s each on 4 vCPUs, summing to 5.6 min.", "Its runs, timed or not, include those on the perfect crystal, and any on an element, but not those behind its hull of competing phases."]}}